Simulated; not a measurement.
{"formula": "LaInO3", "space_group": "R-3c", "property": "refractive index and optical absorption", "method": {"name": "r²SCAN by independent particles, moved to HSE06's gap, without excitons, local fields, phonons or spin–orbit coupling", "program": "dft", "known_error": "In our tests on 54 crystals with direct gaps over 1.2 eV, it missed the refractive index measured below the gap by 3% on average, while Abbe numbers were about a quarter too high, and absorption near the edge was often only half the measured."}, "notes": ["r²SCAN misplaces the f levels of La, so the transitions from or to them are unreliable.", "The remaining notes are on the crystal's structure and ground state.", "The gap in r²SCAN is typically 20 to 30% too narrow, by our tests."], "structure": {"cell": {"a": 5.891, "c": 14.05}, "sites": [["La", "6a", 0, 0, 0.25], ["In", "6b", 0, 0, 0], ["O", "18e", 0.3977, 0, 0.25]], "relaxed_in": "r²SCAN", "starting_structure": "a guess, made by putting other elements into a known structure and scaling its cell"}, "values": {"refractive_index_at_long_wavelengths": 2.05, "electronic_permittivity": 4.19, "refractive_index_at_589_nm": 2.09, "refractive_index_at_589_nm_by_polarisation": {"across c": 2.12, "along c": 2.02}, "birefringence_at_long_wavelengths": 0.1, "birefringence_at_589_nm": 0.104, "abbe_number": 34, "onset_of_direct_absorption_at_1_per_μm_eV": 4.89, "onset_above_band_gap_eV": 0.44, "onset_of_direct_absorption_at_10_per_μm_eV": 5.43, "direct_absorption_at_589_nm_per_μm": 0, "efficiency_of_an_ideal_solar_cell_0.5_μm_thick_by_direct_absorption_percent": 0.0}, "ground_state": {"method": "r²SCAN", "program": "dft", "energy_above_hull_meV_per_atom": 40, "magnetic_order": "none"}, "notes_on_the_results": {"notes": ["Every transition is moved up by 0.83 eV, which makes the least direct gap 4.45 eV, as in HSE06. That is also its band gap.", "The transition across r²SCAN's least direct gap, at Γ, is forbidden or nearly so: its Kane energy 2|p|²/m is under 0.01 eV. The first transition at that point whose mean Kane energy is 1 eV or more lies 0.41 eV higher.", "Direct absorption that is under 1 per μm, but can still matter in a thick piece, begins at the least direct gap of 4.45 eV.", "Some polarisation reaches 1 per μm at 4.86 eV, and at 5.23 eV all of them do, a spread of 0.36 eV. By axis, it is first reached at 5.23 eV across c and 4.86 eV along c.", "Up to 11 eV, the mean ε₂, smoothed, has peaks of 5.5 at 7.0 eV and 6.5 at 8.2 eV.", "The onsets share the error of HSE06's gap. In our tests on crystals other than halides to which it gave 4 to 6 eV, HSE06 missed 14 measured band gaps by 0.4 eV on average, nearly always too narrow, and 28 edges of absorption by as much, either way.", "The remaining notes are on the crystal's structure and ground state.", "The crystal lies 40 meV per atom above another structure of this formula, a measured one (COD 2013696) in space group Pnma."]}, "run_times": {"this_property": ["HSE06 single point with band energies (10 atoms, 50 k-points, bands at 2 k-points): 13 s on 16 vCPUs (AMD EPYC).", "r²SCAN single point with independent-particle optics, 2 runs (10 atoms, 5×5×5 k-mesh): 9 s (1 k-point for the optics, 42 empty bands) and 3.3 min (55 empty bands) on 4 vCPUs (AMD EPYC).", "Together these used 17 vCPU-minutes."]}}